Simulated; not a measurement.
{"formula": "Hf4Ru3Zn", "space_group": "Pmmm", "property": "Mössbauer parameters", "of": {"nucleus": "99Ru"}, "method": {"name": "r²SCAN", "program": "dft", "known_error": "In our tests its isomer shifts missed 11 measured ones by 0.06 mm/s on average, of a range of 1.9."}, "notes": ["The parameters are for atoms at rest. Velocities are for the γ ray of 89.4 keV. The coupling is eQVzz, for the excited level's tabulated quadrupole moment Q of +231 mb (Stone, IAEA, INDC(NDS)-0833, 2021). A site's number counts its element's sites in the structure's order.", "The isomer shift is against Ru metal, from the density at the nucleus by a straight line that is fitted to the measured shifts of 11 sites. Four of those are complex ions, which we calculated in salts of our own choice. We haven't compared this nucleus's calculated couplings with measured ones.", "Spin–orbit coupling is left out, which can move the gradients at and beside Hf. In our tests it moved some heavy elements' by next to nothing, and Bi's in Bi₂Se₃ by over half."], "structure": {"cell": {"a": 3.232, "b": 4.595, "c": 9.207}, "sites": [["Hf", "1a", 0, 0, 0], ["Hf", "1c", 0, 0, 0.5], ["Hf", "2r", 0, 0.5, 0.2461], ["Ru", "1f", 0.5, 0.5, 0], ["Ru", "2s", 0.5, 0, 0.2497], ["Zn", "1h", 0.5, 0.5, 0.5]], "relaxed_in": "r²SCAN", "starting_structure": "a calculated one from the Alexandria database"}, "values": {"sites": {"Ru1": {"isomer_shift_mm_per_s": -0.09, "quadrupole_coupling_mm_per_s": -0.01, "Vzz_1e21_V_per_m2": -0.172, "asymmetry": 0.31, "Vzz_axis": "along b"}, "Ru2": {"isomer_shift_mm_per_s": 0.01, "quadrupole_coupling_mm_per_s": -0.06, "Vzz_1e21_V_per_m2": -0.83, "asymmetry": 0.49, "Vzz_axis": "along c"}}, "mean_isomer_shift_mm_per_s": -0.02}, "ground_state": {"method": "r²SCAN", "program": "dft", "energy_above_hull_meV_per_atom": 24, "magnetic_order": "none"}, "notes_on_the_results": {"notes": ["By Löwdin's projections, Ru1's d orbitals hold 7.42 electrons, and dxy + dx²−y² − (dxz + dyz)/2 − dz² is −0.02, with z along the axis of Vzz; Ru2's d orbitals hold 7.40 electrons, and dxy + dx²−y² − (dxz + dyz)/2 − dz² is 0.00, with z along the axis of Vzz. These counts move charge from anions to cations, so they compare only between sites with like neighbours, and to about 0.03 electron. A positive imbalance makes Vzz more positive, but uneven p orbitals, which aren't counted, often outweigh it."]}, "run_times": {"this_property": ["r²SCAN single point with electric field gradients, 2 runs (8 atoms): 21 s (1,300 k-points) and 44 s (2,808 k-points) on 16 vCPUs (AMD EPYC).", "r²SCAN single point (8 atoms, 640 k-points): 59 s on 4 vCPUs (AMD EPYC).", "Together these used 21 vCPU-minutes."]}}